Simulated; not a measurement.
{"step": "CH2NH* → CH2N* + H*", "face": "θ-CuAl₂(101)", "about": "Part of a network of reactions for the thermal atomic layer deposition of CuAl2 on itself. The slab was cut from the crystal at rev-vdW-DF2's lattice (a = 6.044, c = 4.870 Å), and is 6.3 Å thick, with its lowest 42% of atoms held and Al and Cu outermost. In rev-vdW-DF2 its surface energy is 20% above that of the lowest face that was tried, (001), at chemical potentials midway between those of the film's equilibria with its two neighbouring solids. In rev-vdW-DF2's tests of this slab with Cl, CO and an adatom, a finer k-mesh than the energies' moved an energy of adsorption by up to 0.03 eV (2.5%), a wider cell (where the site was the same) by 0.01 eV (1.1%), and more held layers by 0.11 eV (10.4%), where the percentages are of those energies' mean size. By rev-vdW-DF2's static energies this ending would take up more Al even at the film's Al-poor limit, so a lone fragment here binds to a face that would probably be partly covered. The film is taken to be this form of the crystal, though it may grow in another, or be amorphous.", "method": "Plane-wave PAW DFT in our DFT code. rev-vdW-DF2 made the structures and vibrations, from starts that learned potentials proposed, and r²SCAN+rVV10, optB88-vdW and RPBE are single points on those structures. optB88-vdW is close kin to rev-vdW-DF2, so their agreement shows little, and RPBE has no dispersion, so it binds large fragments too weakly. A star marks what is adsorbed. Each fragment is alone in its cell on a clean face, where a film that grows is crowded and rough. Energies are electronic, with no zero-point energy unless they say so. The slab is Al48Cu24, with its lowest 30 atoms held, in a cell of 1.41 nm² by 22.5 Å, with a dipole correction. Its k-mesh is 2×2 shifted for structures and 3×3 shifted for energies, which are extrapolated from a Gaussian smearing of 0.2 eV. Each energy had a search for lower electronic states. rev-vdW-DF2's also tested for a magnet, and the other methods have spin only where it found one. Wavenumbers are with the slab held still, so by the reduced mass the stretch of a bond to one of its atoms is too low, by up to about half where that atom is much the lighter. Reactants and products are each at their lowest found, and apart, from runs that aren't among those timed here. Free molecules and solids were relaxed in rev-vdW-DF2 too, in cells and meshes of their own, and each method has one cutoff for them and the slab. Atoms count as bonded within 1.22 times the sum of their covalent radii plus 0.1 Å, and hollows of different stacking aren't told apart.", "search": "The learned potential PET-MAD began 18 scans and 40 guesses with the bonds half made, and refined the lowest, which it also tried at 24 other places. Another learned potential climbed from 32 copies of the lowest tops. DFT tried 2 of the lowest paths, and a lower one may exist. Moves between sites and conformers are taken to be faster than the step. One calculator jumped between all these structures, which is the likely cause of any warning on its trajectory's energy.", "known_errors": ["Against 15 barriers of small molecules on Ru, Rh, Ir and NiAl, derived from measurements (three are those of functionals that match molecular beams, one of them RPBE), the mean absolute error was 0.41 eV (46% of the mean size) in rev-vdW-DF2, 0.50 (55%) in r²SCAN+rVV10, 0.35 (39%) in optB88-vdW and 0.16 (18%) in RPBE. On average rev-vdW-DF2 put the 7 from the gas 0.56 eV (77%) too low, the 5 splittings on the surface 0.29 eV (31%) too low and the 3 recombinations 0.28 eV (22%) too high. In rev-vdW-DF2, 29 differences between them of over 0.2 eV (0.87 on average) were 58% off, and 86% had the right sign. So rev-vdW-DF2 missed our pass mark (0.2 eV and 25%, with differences under 50% off and 85% right in sign). RPBE met it. Trends between faces are barely tested. No measured case had a halogen, a precursor or a large ligand, or was on Mo or a silicide.", "A random 162 steps were searched again on PET-MAD alone, about three times as hard and from another seed. In rev-vdW-DF2 its top was over 0.1 eV lower (about 14% of a typical barrier) in 24, and that much higher in 11. Only 10 of the lower ones were converged saddles that lead to the products, and those were at most 0.5 eV lower.", "As a test of the program alone, VASP made r²SCAN+rVV10 single points on the same structures for 1099 steps of smaller fragments without spin. Its barriers differed from our DFT code's by a mean 0.004 eV (0.6% of their mean size), and by at most 0.03."], "outcome": "The top is a saddle that was converged on DFT's forces, with a negative curvature along its mode. DFT relaxations from its two sides gave the structures before and after it. Those could stop at 0.05 eV/Å, so either may be a shelf and no true minimum.", "top_above_the_reactants_eV": {"rev-vdW-DF2": 1.23, "r²SCAN+rVV10": 1.24, "optB88-vdW": 1.24, "RPBE": 1.51, "range": "0.28 eV, 21% of their mean size (0.01 eV without RPBE)"}, "top_above_the_free_molecule_eV": {"rev-vdW-DF2": -0.44, "r²SCAN+rVV10": -0.64, "optB88-vdW": -0.47, "RPBE": 0.55, "range": "1.19 eV, 227% of their mean size (0.20 eV without RPBE)", "signs": "differ, but only by RPBE's"}, "reaction_energy_eV": {"rev-vdW-DF2": 0.06, "r²SCAN+rVV10": -0.01, "optB88-vdW": 0.01, "RPBE": 0.37, "range": "0.38 eV, 338% of their mean size (0.07 eV without RPBE)", "signs": "too near zero to tell"}, "rates": {"about": "By transition-state theory, at kT/h over the highest in free energy of the top and the two sides, with no tunnelling, diffusion or count of equivalent paths. Where two fragments meet, a constant is per site, and is to be multiplied by both coverages. The adsorbate's atoms vibrate harmonically on a rigid slab, with imaginary modes and those under 50 cm⁻¹ raised to that, which understates the entropy of what is loosely bound.", "°C": [200, 300, 400], "forward": {"rev-vdW-DF2_zero_point_change_to_the_top_eV": -0.22, "rev-vdW-DF2_prefactor_over_the_top_at_300_°C_per_s": "9.4e+12", "log10_rate_constant_per_s": {"rev-vdW-DF2": [2.2, 4.1, 5.5], "r²SCAN+rVV10": [2.1, 4.1, 5.5], "optB88-vdW": [2.0, 4.0, 5.4], "RPBE": [-0.8, 1.7, 3.4], "range": [3.0, 2.4, 2.1], "range_without_RPBE": [0.2, 0.1, 0.1]}}, "backward": {"rev-vdW-DF2_zero_point_change_to_the_top_eV": -0.07, "rev-vdW-DF2_prefactor_over_the_top_at_300_°C_per_s": "1.1e+13", "log10_rate_constant_per_s": {"rev-vdW-DF2": [1.2, 3.3, 4.8], "r²SCAN+rVV10": [0.4, 2.7, 4.2], "optB88-vdW": [0.6, 2.8, 4.4], "RPBE": [1.6, 3.6, 5.1], "range": [1.2, 0.9, 0.9], "range_without_RPBE": [0.8, 0.6, 0.6]}}, "from_the_gas": {"about": "Of an ideal gas that is trapped at every collision, and then either leaves or takes this step, on 15 sites a nm².", "collisions_per_site_and_s_at_10_Pa": [15000.0, 14000.0, 13000.0], "log10_chance_per_collision": {"rev-vdW-DF2": [0.0, -0.2, -0.5], "r²SCAN+rVV10": [0.0, 0.0, 0.0], "optB88-vdW": [0.0, -0.1, -0.3], "RPBE": [-9.1, -8.3, -7.7], "range": [9.1, 8.3, 7.7], "range_without_RPBE": [0.0, 0.2, 0.5]}}}, "in_rev-vdW-DF2": {"apart": {"CH2NH*": "C to 1 Al; N to 1 Al and 1 Cu", "CH2N*": "C to 1 Al; N to 3 Al", "H*": "H to 1 Al and 1 Cu"}, "along_the_path": {"before": {"eV_against_the_top_on_the_structures_mesh": -0.84, "parting_N4–H5_Å": 1.04, "bonded": "C to 1 Al; N to 2 Al"}, "top": {"eV_against_the_top_on_the_structures_mesh": 0.0, "parting_N4–H5_Å": 1.55, "bonded": "C to 1 Al; N to 2 Al; H to 1 Al and 1 Cu"}, "after": {"eV_against_the_top_on_the_structures_mesh": -1.17, "parting_N4–H5_Å": 2.87, "bonded": "C to 1 Al; N to 3 Al; H to 1 Al and 1 Cu"}}, "at_the_top": {"bonds_to_the_slab_Å": {"C1–Al(s)": [2.07], "N4–Al(s)": [1.89, 1.95], "H5–Cu(s)": [1.83], "H5–Al(s)": [1.87]}, "own_bonds_Å": {"C1–H2": 1.1, "C1–H3": 1.1, "C1–N4": 1.44}, "bader_charge_e": -2.14, "bader_charges_e": {"C1": -0.24, "H2": 0.0, "H3": 0.02, "N4": -1.65, "H5": -0.28}, "work_function_eV": {"clean": 4.6, "with_it": 4.44}, "d_band_centre_of_the_bonded_atoms_when_clean_eV": -3.3, "largest_move_of_a_slab_atom_Å": 0.51, "wavenumbers_cm-1": "1103i 215 272 343 438 515 602 786 867 916 1093 1120 1404 2889 2958", "structure_Å": "C1 0.00 0.00 1.06; H2 0.59 -0.88 1.38; H3 -0.51 0.45 1.93; N4 -0.87 -0.26 -0.06; H5 -2.14 -1.11 0.20; Al(s) 0.92 1.52 0.00; Al(s) 0.02 -0.90 -1.67; Al(s) -2.16 1.05 -0.48; Cu(s) -3.90 -0.97 -0.30; Al(s) -2.44 -2.95 0.03"}}, "notes": ["No barrier was sought between the gas and its adsorbed state."], "run_times": ["a search for a fragment's poses with the learned potential PET-MAD (77 atoms): 235 s on 16 vCPUs (Intel Xeon).", "a search for a step's saddles with the learned potential PET-MAD (77 atoms): 996 s on 16 vCPUs (AMD EPYC).", "rev-vdW-DF2 search for a saddle and its ends in our DFT code, with the learned potential PET-MAD choosing the steps (77 atoms): 659 s on 16 vCPUs (Intel Xeon).", "rev-vdW-DF2 relaxation of a slab in our DFT code (72 atoms): 53 s on 16 vCPUs (Intel Xeon).", "rev-vdW-DF2 single point on a slab in our DFT code, with a search for lower electronic states, 3 runs (72 to 77 atoms): 18 to 326 s each on 16 vCPUs (AMD EPYC, Intel Xeon).", "r²SCAN+rVV10 single point on a slab in our DFT code, with a search for lower electronic states, 2 runs (72 to 77 atoms): 152 to 278 s each on 16 vCPUs (Intel Xeon).", "optB88-vdW single point on a slab in our DFT code, with a search for lower electronic states, 2 runs (72 to 77 atoms): 28 to 89 s each on 16 vCPUs (AMD EPYC, Intel Xeon).", "RPBE single point on a slab in our DFT code, with a search for lower electronic states, 2 runs (72 to 77 atoms): 21 to 26 s each on 16 vCPUs (AMD EPYC).", "searches for saddles and their ends with a learned potential, and not DFT (77 atoms): 24 s on one shared H100.", "rev-vdW-DF2 force constants of an adsorbate by finite differences in our DFT code (77 atoms): 371 s on 16 vCPUs (AMD EPYC)."]}